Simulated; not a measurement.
{"material": "amorphous Zr₇₆Hf₁₂Ti₁₂ oxide", "nominal_atomic_percent": {"Hf": 4.0, "O": 66.67, "Ti": 4.0, "Zr": 25.33}, "how_its_cells_were_made": "The learned potential PET-MAD-S 1.6 cooled 6 melts of about 100 atoms (starting temperature 3200 to 3700 K) at 70 to 240 K/ps, with its pressure corrected to DFT's, to 45% of their starting temperature, and then to 300 K in a few ps. VASP, in r²SCAN+rVV10 without spin, then relaxed each glass's atoms and volume at 0 K. Springs kept the hot anions from pairing. So fast a quench leaves more disorder than a real glass has, and the composition may really crystallise or unmix.", "cell": "Number 1 of 6. One cell's values scatter about the glass's.", "atoms_in_the_cell": {"Hf": 4, "O": 66, "Ti": 4, "Zr": 25}, "structure": {"method": "A learned potential's quench, last relaxed in r²SCAN+rVV10 by our DFT code.", "cubic_cell_side_angstrom": 10.546, "positions_angstrom": {"Hf": [[7.35, 5.14, 1.68], [2.48, 7.84, 1.78], [8.13, 9.96, 8.11], [1.19, 2.99, 3.74]], "O": [[4.14, 0.81, 0.38], [5.59, 7.04, 6.05], [8.06, 4.97, 10.31], [9.99, 7.01, 4.34], [7.99, 3.32, 5.08], [9.56, 2.99, 7.4], [1.64, 3.78, 1.88], [3.73, 2.14, 7.87], [5.14, 9.25, 4.54], [4.81, 4.02, 4.28], [1.53, 9.68, 4.21], [0.07, 6.33, 8.58], [7.9, 2.16, 0.15], [3.01, 5.92, 1.01], [5.32, 1.08, 3.09], [2.0, 1.24, 2.45], [7.13, 5.73, 3.82], [4.18, 3.15, 1.26], [2.84, 7.94, 6.05], [4.08, 7.37, 8.26], [9.29, 10.03, 6.33], [6.7, 10.53, 9.61], [6.41, 9.87, 7.01], [1.68, 5.78, 6.54], [4.61, 8.36, 0.23], [1.82, 9.35, 8.18], [3.58, 6.87, 3.56], [7.64, 8.27, 4.83], [6.2, 8.39, 2.41], [4.45, 4.66, 7.29], [0.46, 8.04, 6.32], [2.67, 2.02, 4.67], [4.35, 10.08, 8.35], [5.42, 5.79, 2.06], [9.55, 0.82, 9.09], [9.12, 5.95, 6.35], [8.69, 9.07, 10.1], [2.39, 4.62, 4.33], [8.55, 7.96, 7.73], [0.63, 1.13, 6.83], [1.75, 0.77, 10.11], [6.71, 7.34, 9.35], [0.01, 3.97, 5.1], [8.01, 7.18, 1.14], [9.09, 9.33, 2.95], [3.36, 9.49, 2.29], [1.22, 6.62, 2.77], [10.07, 1.04, 1.27], [2.53, 5.54, 9.21], [7.21, 0.06, 1.51], [2.29, 7.93, 10.21], [9.24, 5.17, 2.51], [3.37, 10.43, 5.94], [1.73, 3.44, 7.39], [10.33, 1.49, 4.13], [0.69, 8.82, 1.65], [7.3, 4.67, 7.83], [5.27, 2.08, 5.94], [5.13, 5.32, 9.73], [10.42, 6.48, 0.48], [6.75, 3.24, 2.21], [7.6, 1.54, 7.55], [10.37, 3.77, 9.48], [2.2, 3.14, 10.02], [7.58, 0.92, 4.64], [5.77, 2.65, 9.42]], "Ti": [[9.11, 7.94, 5.94], [4.03, 6.73, 10.06], [8.77, 0.52, 0.24], [2.69, 1.93, 0.89]], "Zr": [[4.64, 8.89, 6.59], [3.56, 3.31, 6.0], [0.23, 10.46, 2.79], [8.12, 3.23, 8.94], [3.73, 4.76, 2.64], [6.31, 2.6, 4.23], [1.88, 7.28, 7.97], [8.89, 5.07, 4.55], [6.64, 8.74, 0.42], [1.37, 9.91, 6.25], [9.16, 1.63, 5.86], [3.59, 0.12, 3.87], [5.66, 7.12, 3.91], [7.1, 9.85, 3.6], [8.82, 6.88, 9.64], [0.8, 2.02, 8.65], [1.72, 6.75, 4.79], [1.13, 4.95, 0.14], [0.1, 4.73, 7.24], [5.93, 6.06, 7.81], [9.83, 7.37, 2.3], [3.92, 3.77, 9.07], [5.96, 1.77, 0.92], [5.57, 1.15, 7.86], [3.1, 9.82, 9.82]]}}, "density": {"method": "The volume that VASP's r²SCAN+rVV10 gave after the learned potential's quench.", "known_error": "It was 4% from the measured density (root mean square) in 45 oxide glasses and dense films.", "g_per_cm3": 6.01}, "thermal_conductivity": {"method": "Calculated by the harmonic theory of Allen and Feldman, in r²SCAN+rVV10 without spin, by our plane-wave PAW DFT code. That relaxed the cell's atoms again at its volume, to 0.003 eV/Å, and found its force constants by perturbation theory, at 500 eV and Γ. They were interpolated to 4×4×4 wavevectors, with the long-ranged forces of the Born charges. A mode's diffusivity sums its couplings to the others by the heat flux, and we gave that sum's delta function a Gaussian's standard deviation of 1.2 meV, which is four spacings of the lower half of the modes. The modes have Bose–Einstein statistics, and the structure is frozen at every temperature. Anharmonicity, the long free paths of sound waves, any electrons' heat and a film's interfaces are left out.", "known_error": "It usually reads low, and it failed its check on films. For about 55 bulk oxide glasses at room temperature, it gave a median 0.8 of the measured value, and 0.65 to 1.1 for eight in ten. About a quarter of those were measured as diffusivities, which we multiplied by our own heat capacities. For 19 oxide and nitride films the median was 0.8 too, but that range was 0.5 to 1.6, and it predicted the changes between one laboratory's films no better than assuming none. In–Zn and In–Ga–Zn oxides read 0.45 to 0.75, and no oxide of Hf or Zr could be checked. Other temperatures are nearly unchecked, and the cold values can be much lower still, as Si₃N₄'s was at 100 K.", "at_300_k_w_per_m_k": 1.05, "along_x_y_and_z_at_300_k_w_per_m_k": [0.983, 1.09, 1.08], "by_temperature_w_per_m_k": {"100 K": 0.476, "150 K": 0.697, "200 K": 0.859, "250 K": 0.972, "300 K": 1.05, "400 K": 1.15, "500 K": 1.2, "600 K": 1.24}}, "dielectric_response": {"method": "Perturbation theory in r²SCAN+rVV10 by our DFT code, on a shifted 2×2×2 mesh, with the ions' part from the harmonic modes at Γ. One soft mode can dominate that part in a cell.", "known_error": "These weren't themselves checked against measurements. In 356 oxide cells both constants were a median 2% above those of a method in VASP, whose static constant erred by about 25% against measured oxides. That one was 1.6 to 1.8 times too high for five of nine films with much La or Zr, and only 0.4 to 0.6 of the four highest measured constants, those of Nb₂O₅, SrTa₂O₆, LaLuO₃ and a bismuth borate.", "electronic_dielectric_constant": 4.97, "static_dielectric_constant": 27.0, "mean_born_charges_e": {"Hf": 4.97, "O": -2.61, "Ti": 4.84, "Zr": 5.31}}, "notes_on_the_results": {"remarks": ["1 of the 6 melts showed Bragg peaks at first, and ended amorphous only when cooled again, faster."]}, "run_times": ["r²SCAN+rVV10 relaxation, perturbation theory with a field and Allen–Feldman sums in our DFT code (99 atoms): 648 s on 16 vCPUs (AMD EPYC)."]}